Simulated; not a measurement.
{"formula": "Ti4Co3Cu", "space_group": "Pmmm", "property": "relaxed structure and formation energy", "method": {"name": "r²SCAN", "program": "dft", "known_error": "On magnetic metals in our tests, it missed measured formation enthalpies by 0.08 eV per atom and volumes by 2% on average. Its competing phases and elements may have used any of our builds. Put on one zero, their energies agreed within 0.13 meV per atom in nine of ten, but about one magnetic run in fifty ended in another state."}, "notes": ["A learned potential took the relaxation's first steps, and DFT finished it. No distortion of lower symmetry was looked for, except any that an order of spins or orbitals brings, so the crystal may be unstable against one.", "The hull is built from a list of measured and predicted phases of these elements, in the same method. Most of those were relaxed by a learned potential and then loosely by DFT, which in a few left the potential's cell as it was.", "In our tests the cohesive energies of 22 transition metals missed by 0.4 eV per atom on average, and a compound carries its elements' errors in proportion.", "The states at the Fermi level are averaged over about 0.1 eV.", "A label such as Ti1 counts that element's sites, in the structure's order.", "The formation energy is relative to ω-Ti (lower in r²SCAN than its usual form), ferromagnetic fcc Co (lower in r²SCAN than its usual form) and fcc Cu.", "Our list of phases has no other structure of this formula, so none was compared.", "r²SCAN puts the magnetic metals Cr, Fe and Co too low in energy beside many of their compounds, so one that has been made can seem unstable, most of all where that element is among its competing phases. In our tests, the formation energies of CoSb, Co₂P, Zr₂Co, HfCo₂, FeGe, FeSi and Cr₃Si lay about 0.1 to 0.2 eV per atom above measured ones, but those of Pt's alloys with Cr or Fe (CrPt₃, FePt, FePt₃ and Fe₃Pt) lay about as far below.", "r²SCAN can give a metal moments that are too large, or that the real one lacks, and can choose the wrong order."], "structure": {"cell": {"a": 3.006, "b": 4.267, "c": 8.497}, "sites": [["Ti", "1a", 0, 0, 0], ["Ti", "1c", 0, 0, 0.5], ["Ti", "2r", 0, 0.5, 0.2459], ["Co", "1f", 0.5, 0.5, 0], ["Co", "2s", 0.5, 0, 0.2494], ["Cu", "1h", 0.5, 0.5, 0.5]], "relaxed_in": "r²SCAN", "before_relaxation": {"source": "a calculated one from the Alexandria database", "space_group": "Pmmm", "cell": {"a": 2.994, "b": 4.251, "c": 8.457}, "sites": [["Ti", "1a", 0, 0, 0], ["Ti", "1c", 0, 0, 0.5], ["Ti", "2r", 0, 0.5, 0.2438], ["Co", "1f", 0.5, 0.5, 0], ["Co", "2s", 0.5, 0, 0.2448], ["Cu", "1h", 0.5, 0.5, 0.5]]}}, "values": {"formation_energy_eV_per_atom": -0.309, "energy_above_hull_meV_per_atom": 32, "cohesive_energy_eV_per_atom": 4.91, "band_gap_eV": 0.0, "states_at_fermi_level_per_eV_per_atom": 0.55, "unenhanced_sommerfeld_coefficient_mJ_per_K2_per_mol_of_atoms": 1.31, "density_g_per_cm3": 6.58, "volume_Å3_per_atom": 13.62, "magnetic_order": "ferrimagnetic", "kind_of_order_is_decided_in_this_method": true, "net_moment_μB_per_formula_unit": 1.66, "dimensions_of_bonding": 3, "is_polar": false, "nearest_neighbours_Å": {"Ti–Co": 2.57, "Ti–Cu": 2.61}, "neighbours": {"Ti1": "8 Co (4 at 2.60 and 4 at 2.61 Å) and 6 Ti (4 at 2.99 and 2 at 3.01 Å)", "Ti2": "4 Co at 2.61 Å, 4 Cu at 2.61 Å and 6 Ti (2 at 3.01 and 4 at 3.04 Å)", "Ti3": "6 Co (2 at 2.57 and 4 at 2.61 Å), 2 Cu at 2.63 Å and 6 Ti (2 at 2.99, 2 at 3.01 and 2 at 3.04 Å)", "Co1": "8 Ti (4 at 2.57 and 4 at 2.61 Å) and 6 Co at 3.01 Å", "Co2": "8 Ti (2 at 2.60 and 6 at 2.61 Å), 4 Co at 3.01 Å and 2 Cu at 3.01 Å", "Cu": "8 Ti (4 at 2.61 and 4 at 2.63 Å), 2 Cu at 3.01 Å and 4 Co at 3.01 Å"}, "lowest_mixture_of_other_formulas": [{"formula": "TiCo", "space_group": "Pm-3m", "share_of_atoms": 0.75, "formation_energy_eV_per_atom": -0.408, "structure_is_from": "the Materials Project"}, {"formula": "TiCu", "space_group": "P4/nmm", "share_of_atoms": 0.25, "formation_energy_eV_per_atom": -0.143, "structure_is_from": "the Materials Project"}], "energy_above_that_mixture_meV_per_atom": 32}, "run_times": {"relaxation_and_ground_state": ["The learned potential PET-OMat, first guess at the structure, which DFT may not use (8 atoms): 13 s on 4 vCPUs (Intel Xeon).", "r²SCAN single point (8 atoms, 80 k-points, spin-polarised): 25 s on 4 vCPUs (AMD EPYC).", "r²SCAN relaxation, 3 runs (spin-polarised): from 15 s (8 atoms, 324 k-points, 5 steps) to 63 s (16 atoms, 180 k-points, 7 steps) on 16 vCPUs (AMD EPYC), summing to 99 s.", "r²SCAN single point, 12 runs (8 atoms, light settings): from 13 s (420 k-points) to 32 s (420 k-points, spin-polarised) on 4 vCPUs (AMD EPYC), summing to 3.8 min.", "r²SCAN single point, 14 runs (spin-polarised): from 17 s (8 atoms, 768 k-points) to 40 s (16 atoms, 384 k-points) on 16 vCPUs (AMD EPYC), summing to 6.1 min.", "r²SCAN single point with band energies (8 atoms, 768 k-points, bands at 342 k-points, spin-polarised): 21 s on 16 vCPUs (AMD EPYC).", "Together these used 2.5 vCPU-hours."]}}